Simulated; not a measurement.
{"formula": "Pd2Cu2Al3", "space_group": "R-3m", "property": "optical response and colour of a metal", "method": {"name": "r²SCAN", "program": "dft", "known_error": "In our tests on 21 metals, its reflectance near 633 nm missed the measured one by 4 percentage points in the median, but by 19 to 28 in copper, TiN and AuAl₂, and in an earlier test by 38 in VN."}, "notes": ["The spectrum is that of independent particles, without local fields or spin–orbit coupling. The free electrons' damping isn't calculated, but taken as 0.1 eV. The transitions between bands are smeared by 0.1 eV, and their lifetimes, which would smooth peaks and dips, are left out.", "A reflectance is a flat surface's at normal incidence, and the colour is that of its mirror reflection in daylight. They and ε are means over polarisations. The film is free-standing and has that mean ε, and the sunlight is AM1.5G. The sphere is far smaller than the wavelength, and a value for a range is a mean over photon energy. The dip is the lowest clear local minimum from 390 to 750 nm, and its place is only rough.", "r²SCAN puts the filled d bands of Cu too high, so any transitions from them begin too low, in a true metal by some tenths of an eV.", "The lowest plasmon is taken as the first energy at which ε₁ rises through zero with an ε₂ under 2, or under 5 if that zero is sharp. The strongest peak of energy loss can lie far higher."], "structure": {"cell": {"a": 4.203, "c": 18.612}, "sites": [["Pd", "6c", 0, 0, 0.2849], ["Cu", "6c", 0, 0, 0.1424], ["Al", "3a", 0, 0, 0], ["Al", "6c", 0, 0, 0.4276]], "relaxed_in": "r²SCAN", "starting_structure": "a calculated one from the Alexandria database"}, "values": {"unscreened_plasma_energy_of_free_electrons_eV": 7.75, "least_unscreened_plasma_energy_over_polarisations_eV": 6.75, "polarisation_of_plasmon_and_onset": "across c", "lowest_plasmon_eV": 2.2, "interband_onset_eV": null, "width_of_clear_window_above_plasmon_eV": 0.0, "reflectance_percent": {"450 nm": 42, "550 nm": 28, "633 nm": 69, "650 nm": 73}, "permittivity_at_633_nm": {"ε1": -5.3, "ε2": 3.2}, "dip_in_reflectance": {"wavelength_nm": 560, "reflectance_percent": 27}, "interband_ε2": {"0.5 eV": 29, "0.75 eV": 11, "1 eV": 5.7, "1.25 eV": 4.1, "1.5 eV": 3.1, "2 eV": 2.4, "3 eV": 12, "5 eV": 6.8}, "plasmonic_quality_−ε1/ε2_at_633_nm": 1.7, "colour_CIELAB": {"L*": 68, "a*": 26, "b*": -4, "C*": 26}, "sunlight_absorbed_by_an_opaque_piece_percent": 29, "daylight_through_a_10_nm_film_percent": 57, "width_of_hyperbolic_range_eV": 0.0, "absorption_of_a_small_sphere_in_water_um2_per_um3": {"400 to 700 nm": 26, "700 to 1350 nm": 3.3}, "mean_interband_ε2_from_800_to_2500_nm": 8.5}, "ground_state": {"method": "r²SCAN", "program": "dft", "energy_above_hull_meV_per_atom": 60, "magnetic_order": "none"}, "notes_on_the_results": {"notes": ["The free electrons' plasma energy is 7.75 eV (8.2 across c and 6.7 along c). The plasmon is given for light polarised across c, where the crystal conducts best. With the transitions between bands, the lowest plasmon lies at 2.20 eV, where that polarisation's ε₁ rises through zero and ε₂, with the free electrons' part, is 4.1. With such a loss a zero counts only if its width is under a fifth of its energy, and this one's width is 0.38 eV. By axis, the lowest plasmons are: 2.20 eV across c and 2.06 eV along c.", "Up to 8 eV, the mean ε₂ of the transitions between bands has a local peak of 12 at 3.0 eV. For light polarised across c, the ε₂ of the transitions between bands is already over 1 at 0.3 eV, the lowest energy that is looked at, so no onset is given. It is over 1 at the plasmon, so no clear window, in which it would stay under 1, opens there.", "At 633 nm, by axis, ε is −6.8 + 2.3i across c and −2.4 + 5.1i along c. Depending on the polarisation, it reflects 81% across c and 45% along c, a contrast of 36 points.", "Between 0.5 and 5 eV, a small sphere of it in water absorbs with its most prominent peak at 2.06 eV, where its cross-section for each volume is 67 μm² per μm³ and ε is −3.8 + 2.5i for the polarisation that absorbs most. The sphere's plasmon needs ε₁ near −3.5 and a small ε₂.", "From 3.08 eV to 3.45 eV, ε₁ is negative for one polarisation and positive for another, and that is the widest of several such stretches. But to count as hyperbolic it has to be larger in size than ε₂ in both, and no such range is 0.05 eV wide. Within that stretch it comes nearest at 3.13 eV, where ε is 0.45 + 11i across c and −0.50 + 13i along c."]}, "run_times": {"this_property": ["r²SCAN single point with independent-particle optics (7 atoms, 700 k-points, 175-point k-mesh for the optics, 84 bands, k·p interpolation between the k-points): 56 s on 4 vCPUs (AMD EPYC)."]}}